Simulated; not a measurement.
{"formula": "K2NaCrH6", "space_group": "Fm-3m", "property": "magnetic ordering temperature, exchange couplings and magnons", "method": {"name": "r²SCAN fit to collinear orders' energies, with a classical Monte Carlo", "program": "The DFT code and UppASD 6.0.2", "known_error": "On insulators in our tests, it came within a quarter of the measured ordering temperature for 8 of 17, and was mostly too high."}, "notes": ["The couplings are from the energies of collinear orders, with the relaxed crystal held. 10 runs were made, in cells of up to 40 atoms. The k-meshes have 16 to 36 points.", "The magnons are from linear spin-wave theory without anisotropy.", "The Curie–Weiss temperature is much rougher than an ordering temperature, and can have the wrong sign where couplings compete.", "A coupling's neighbours are the number of such pairs that an atom of its first site has, on average.", "With the same couplings, quantum spins S would have mean-field and Curie–Weiss temperatures (S + 1)/S times as large as these classical ones.", "For Cr, Mn, Fe and Ni, r²SCAN's couplings are about 1.2 to 2.2 times too strong (judging by Alaei et al., arXiv:2504.15764). Classical spins order too low, which partly hides that in the temperature.", "The remaining notes are on the crystal's structure and ground state.", "r²SCAN can choose the wrong magnetic order, or give one to a crystal that really has none."], "caution": "Some of these results are doubtful; see the notes after them.", "values": {"neel_temperature_K": null, "mean_field_temperature_K": 7.0, "curie_weiss_temperature_K": -21, "model_keeps_the_order": true, "magnon_bandwidth_meV": 2.4, "fastest_magnon_speed_km_per_s": 1.5, "slowest_magnon_speed_km_per_s": 0.1, "mean_spins_with_what_they_induce_μB": {"Cr": 3.0}, "chief_couplings": [{"pair": "Cr–Cr", "distance_Å": 5.73, "neighbours": 12, "spins": "67% opposed", "J_meV": -0.45}, {"pair": "Cr–Cr", "distance_Å": 8.11, "neighbours": 6, "spins": "parallel", "J_meV": 0.0}]}, "structure": {"cell": {"a": 8.108}, "sites": [["K", "8c", 0.25, 0.25, 0.25], ["Na", "4a", 0, 0, 0], ["Cr", "4b", 0.5, 0.5, 0.5], ["H", "24e", 0.2842, 0, 0]], "relaxed_in": "r²SCAN", "starting_structure": "a calculated one from the Alexandria database"}, "ground_state": {"method": "r²SCAN", "program": "dft", "energy_above_hull_meV_per_atom": 0, "magnetic_order": "antiferromagnetic"}, "notes_on_the_results": {"notes": ["They are fitted to E = −Σ J e·e over pairs of unit vectors, so a positive J favours parallel spins. There are 2 couplings, out to 8.1 Å, which take in those of longer bonds. The fit misses the energies by 0.00 meV per spin, where those energies span 3.6 meV per spin.", "All of one atom's couplings add up to: Cr +1.82 meV. In such a sum each counts as positive where it favours this order. In the model, parallel spins lie 3.6 meV per spin above this order, with the structure held.", "In the model this order is stable against every small turn, so no spiral, canting or other order lies lower.", "In a classical Monte Carlo (UppASD) it orders at 2.4 K, against 7.0 K in mean field. In two directions or three the order has next to no stiffness against a slow twist, since its couplings are weak there, or cancel. The Monte Carlo's figure then rests on what little holds the order together, and on the shape of the sample that was simulated, so it isn't given as a value. Whether and where the real crystal orders would also depend on quantum fluctuations and on the anisotropy, which is left out.", "The remaining notes are on the crystal's structure and ground state.", "Without a U, the gap in r²SCAN of a compound with moments on an open d shell can be several times too narrow."]}, "run_times": {"this_property": ["r²SCAN single point, 8 runs (spin-polarised): from 9 s (20 atoms, 36 k-points) to 30 s (40 atoms, 16 k-points) on 4 vCPUs (Intel Xeon), summing to 2.1 min.", "r²SCAN single point, 2 runs (40 atoms, 16 k-points, spin-polarised): 8 to 9 s each on 16 vCPUs (Intel Xeon).", "UppASD, classical Heisenberg Monte Carlo temperature scan with the model's ground state and spin waves (2 spins and 18 couplings per cell, supercells of some thousands of spins): 19 s on 16 vCPUs (Intel Xeon).", "Together these used 18 vCPU-minutes."]}}